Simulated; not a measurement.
{"formula": "Ca2ScSbO6", "space_group": "P2_1/c", "property": "point defect", "of": {"defect": "Ca vacancy"}, "method": {"name": "HSE06 supercell at one k-point, with the atoms held where r²SCAN left them after a search in PBEsol, and corrected for its size", "program": "VASP 6.6.1, with our DFT code for the band gap and the permittivities, and pydefect 0.10.1 for the correction", "known_error": "This sort of defect wasn't checked systematically, but donors' levels deeper than 0.1 eV were 0.3 eV from measured ones on average, and anion vacancies' 0.5 eV; it binds localised holes less deeply than our study in r²SCAN, by up to 2 eV in the widest gaps."}, "notes": ["Charges from +4 to −2 were calculated, in a supercell of 80 atoms whose images lie 11.0 Å apart. There, at one mean-value k-point, away from Γ, VASP relaxed 68 defect structures with PBEsol, and then, with r²SCAN, the best at each charge that the defect held. A relaxation stops, often at its first step in the second functional, once it is predicted to gain under 4 meV more in the first or 8 meV in the second, and that gain is counted. One that runs out of steps may have up to 50 meV left. The size correction (after Kumagai and Oba) uses a static permittivity of 16 to 21 by axis.", "VASP then ran HSE06 on six of the defect's structures and on the perfect cell, with the atoms held. Those are the states that were stable in r²SCAN or might become so, and the hybrid hasn't tested any other charge. The valence-band top is the perfect cell's highest level, moved by r²SCAN's step from its k-point to the true top, and the gap of 5.8 eV is HSE06's by our DFT code. These values leave out spin–orbit coupling, which hardly changes the ground state's gap.", "At a charge of 0 or above, the vacancy's holes can bond the anions around it in many ways. So further starting structures brought those anions together, or moved one towards the empty site. The most promising new structures, if any, were also relaxed in r²SCAN, and count where it finds them clearly lower. A still lower one isn't ruled out.", "Only the nearest neighbours are listed, so longer bonds may be left out.", "The remaining notes are on the crystal's structure and ground state.", "The gap in r²SCAN is typically 20 to 30% too narrow, by our tests."], "caution": "Some of these results are doubtful; see the notes after them.", "structure": {"cell": {"a": 5.49, "b": 5.643, "c": 9.582, "beta": 124.96}, "sites": [["Ca", "4e", 0.2624, 0.05, 0.7497], ["Sc", "2a", 0, 0, 0], ["Sb", "2d", 0.5, 0, 0.5], ["O", "4e", 0.1615, 0.0329, 0.2574], ["O", "4e", 0.2583, 0.6974, 0.049], ["O", "4e", 0.3582, 0.211, 0.0519]], "relaxed_in": "r²SCAN", "starting_structure": "a calculated one from the Materials Project"}, "values": {"host_band_gap_eV": 5.78, "stable_charges": null, "transition_levels": [{"charges": "+4/+2", "above_valence_band_eV": null, "below_conduction_band_eV": null}, {"charges": "+2/-2", "above_valence_band_eV": 1.3, "below_conduction_band_eV": 4.49}]}, "ground_state": {"method": "r²SCAN", "program": "our DFT code", "energy_above_hull_meV_per_atom": 0, "magnetic_order": "none"}, "notes_on_the_results": {"notes": ["As the Fermi level rises through the gap, the defect's charge seems to go from +4 to +2, then −2. (+4/+2) isn't settled: at a charge of +3, its electron might trap itself in so polar a crystal, and no distortion that would trap it was calculated. Whatever that state's energy, the charges +4 and +2 cross 0.12 eV above the valence-band top and 5.66 eV below the conduction-band bottom. The charge of +2 may not be stable at all, since the state at a charge of +3 may lie lower. (+2/−2) lies 1.30 eV above the valence-band top and 4.49 eV below the conduction-band bottom. It takes more than one electron at once (negative U), and there the charge +1 lies 0.12 eV higher, 0 lies 0.25 eV higher and −1 lies 0.12 eV higher.", "Counting from the valence-band top, the study from r²SCAN's energies, in the same gap, has (+4/+2) unsettled at 0.03 eV; (+2/−1) unsettled at 1.10 eV; (−1/−2) at 1.53 eV. That study's energy at a charge of −1 isn't plain r²SCAN's, whose self-interaction tends to spread a carrier. The trapped hole's energy is taken from its orbital, as calculated in the same structure without that carrier.", "At a charge of −2, its 8 nearest O (at first 2.34 to 2.78 Å away) move about 0.15 Å outwards. At a charge of +2, one O atom nearby moves 2.8 Å, into the empty site, and then has 2 O at 1.47 Å. At a charge of +4, one O atom nearby moves 2.8 Å, into the empty site, and then has 2 O at 1.47 Å, and 5 atoms have between them formed 3 O–O bonds of 1.47 to 1.55 Å.", "At a charge of +2, HSE06 leaves a force of 1.1 eV/Å, net of any in the perfect cell, on an atom, so that state might gain up to some tenths of an eV by relaxing. With self-interaction taken out, the study in r²SCAN traps a hole 1.53 eV from the valence-band top, at a charge of −1. Methods can differ by half an eV or more on such a carrier, even on one structure.", "The study in r²SCAN has these doubts, which the hybrid hasn't tested. With the Fermi level at the valence-band top, Sc on Ca's site and a distant vacancy of Sc together cost 0.9 eV less, so there this vacancy may turn into such a pair.", "HSE06 often makes so wide a gap too narrow, by a few tenths of an eV or, in the widest, by over 2 eV, so levels may lie further from one edge or both than is given, and one just inside the true gap may be missed."]}, "run_times": {"this_property": ["Our DFT code, r²SCAN single point (20 atoms, 36 k-points): 13 s on 4 vCPUs (AMD EPYC).", "Our DFT code, HSE06 single point with band energies (20 atoms, 24 k-points, bands at 1 k-point): 56 s on 16 vCPUs (AMD EPYC).", "Our DFT code, r²SCAN single point with band energies (20 atoms, 72 k-points, bands at 4 k-points): 20 s on 4 vCPUs (AMD EPYC).", "Our DFT code, r²SCAN DFPT Γ-point phonons, permittivity and Born charges with their ground state (20 atoms, 36 k-points, further k-points of its own for the field's response): 42 s on 16 vCPUs (AMD EPYC).", "pydefect, finite-size charge corrections, 62 runs: 2 to 5 s each on 4 vCPUs, summing to 2.8 min.", "Its runs, timed or not, include those on the perfect crystal, and the semilocal search for the defect's structures."]}}